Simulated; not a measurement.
{"formula": "TlCr2SnO8", "space_group": "C2/m", "property": "band gap", "method": {"name": "HSE06, without phonons or spin–orbit coupling", "program": "The DFT code, with its own PAW data", "known_error": "In our tests on 44 magnetic insulators of 3d metals, HSE06 missed the measured gap, mostly an edge of absorption, by 0.7 eV on average, and was usually too wide."}, "notes": ["Spin–orbit coupling, which is left out, may narrow or close this gap.", "In our tests on 202 insulators with thallium, it took 0.15 eV off the gap in the median, and up to 1.0.", "HSE06 can hold up moments and open a false gap in a compound that is really a metal, as many with one d electron or a mixed valence are.", "HSE06 with spin–orbit coupling isn't set up here for magnets.", "The remaining notes are on the crystal's structure and ground state.", "r²SCAN+U can choose the wrong magnetic order, or give one to a crystal that really has none."], "caution": "The crystal's structure or ground state is in some doubt; see the notes after the results.", "values": {"band_gap_eV": 0.25, "gap_type": null, "least_direct_gap_eV": null, "band_gap_with_spin_orbit_eV": null, "sizes_of_the_largest_moments_within_atomic_spheres_μB": {"Cr": 0.73}}, "structure": {"cell": {"a": 8.661, "b": 5.626, "c": 7.966, "beta": 96.22}, "sites": [["Tl", "2a", 0, 0, 0], ["Cr", "4i", 0.3814, 0, 0.7073], ["Sn", "2c", 0, 0, 0.5], ["O", "4i", 0.236, 0, 0.5498], ["O", "4i", 0.3164, 0, 0.8873], ["O", "8j", 0.0112, 0.2513, 0.3136]], "relaxed_in": "r²SCAN+U (U = 1 eV on Cr)", "starting_structure": "a calculated one from the Alexandria database"}, "ground_state": {"method": "r²SCAN+U", "program": "dft", "energy_above_hull_meV_per_atom": 91, "band_gap_eV": 0.0, "band_gap_with_spin_orbit_eV": 0.0, "magnetic_order": "ferromagnetic", "kind_of_order_is_decided_in_this_method": false}, "notes_on_the_results": {"notes": ["By itself the majority spin has a gap of 0.25 eV, and the minority spin one of 3.03.", "The band edges were sought over the whole zone, but the least direct gap wasn't.", "HSE06's state is the lowest that the DFT code found in a search among other orbitals, spin states and valences, in the ground state's cell and magnetic order.", "It lies 1.7 meV per atom below the state that HSE06 reaches without a search, which has no gap.", "So the result hangs on a very small difference in energy.", "Atoms of Cr whose moments are alike in size in r²SCAN+U, at about 0.43 μB, have from 0.16 to 0.73 μB in it.", "Its electrons have less symmetry than the structure, which wasn't relaxed in that state.", "A distortion would probably widen the gap.", "The search can miss a lower state, and doesn't try orders of the charges or orbitals that need a larger cell.", "The gap is from a k-mesh of 108 points, and changes by under 1% on one of 256.", "The remaining notes are on the crystal's structure and ground state.", "The magnetic order is undecided, since the lowest states are too close to rank with confidence.", "The ground state's Fermi level lies about 0.5 eV above a gap of about 1.8 eV, with 1 electron between them for every 12 atoms.", "The crystal comes out as a metal with its U, which suits insulators: a U favours moments, and an order of charges or orbitals that would open a gap can be missed."]}, "run_times": {"this_property": ["HSE06 single point (12 atoms, 108 k-points, spin-polarised): 56 s on 16 vCPUs (Intel Xeon).", "HSE06 search for a lower state of the electrons (12 atoms, 108 k-points, spin-polarised): 7.2 min on 16 vCPUs (Intel Xeon).", "HSE06 single point with a search for the band edges (12 atoms, 108 k-points, spin-polarised): 66 s on 16 vCPUs (Intel Xeon).", "HSE06 single point with a search for the band edges, on a denser k-mesh (12 atoms, 256 k-points, spin-polarised): 2.9 min on 16 vCPUs (Intel Xeon).", "Together these used 3.2 vCPU-hours."]}}